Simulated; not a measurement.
{"formula": "RhSb3", "space_group": "Im-3", "property": "the elastic constants, and the bulk, shear and Young's moduli", "method": {"name": "small strains, starting from the crystal as relaxed in r²SCAN", "program": "VASP 6.6.1", "run_in": "r²SCAN", "as_run": ["VASP strained the relaxed crystal, in r²SCAN."], "in_general": "The cell is strained slightly along each independent direction, its atoms are relaxed, and the elastic constants are read from the stresses, in the ground state's own method and magnetic order. The moduli are Hill's means for a dense polycrystal at 0 K. They say how a perfect crystal gives at first, and nothing of when it yields or breaks. Our DFT code, VASP or ABINIT gives the forces and stresses, and our own scripts fit the constants to them. Outside our DFT code they also relax the atoms, and they correct VASP's stress for its cutoff."}, "notes": ["VASP strained the relaxed crystal, in r²SCAN."], "values": {"bulk_modulus_in_GPa": 98, "shear_modulus_in_GPa": 60, "Young's_modulus_in_GPa": 149}, "structure": {"cell": {"a": 9.316}, "sites": [["Rh", "8c", 0.25, 0.25, 0.25], ["Sb", "24g", 0, 0.1543, 0.3397]], "relaxed_in": "r²SCAN", "starting_structure": "a measured one from the Crystallography Open Database"}, "notes_on_the_results": {"notes": ["Elastic constants in GPa (atoms relaxed under strains of about 2%): C₁₁ = 194, C₁₂ = 49.7, C₄₄ = 52.6.", "A polycrystal, by Hill's mean: bulk modulus 97.8 GPa, shear modulus 59.7 GPa, Young's modulus 149 GPa, Poisson's ratio 0.25."]}, "run_times": {"this_calculation": ["The learned potential PET-OMat, finite-difference Hessian to precondition DFT's relaxation, 2 runs (16 atoms): 10 s each on 4 vCPUs (AMD EPYC).", "VASP, r²SCAN relaxation in a fixed cell for the elastic constants, 2 runs (16 atoms, 7×7×7 k-mesh): 84 min (4 steps) and 89 min (3 steps) on 32 vCPUs (AMD EPYC).", "Together these used 92 vCPU-hours."]}}